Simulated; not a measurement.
{"formula": "FeRhIr3", "space_group": "P-1", "property": "altermagnetism and spin splitting", "method": {"name": "r²SCAN", "program": "dft", "known_error": "Its classing of a given order agreed with a second analysis for all 137 antiferromagnets in our tests, so it is as sure as the calculated order and structure."}, "notes": ["The values leave out spin–orbit coupling.", "The remaining notes are on the crystal's structure and ground state.", "r²SCAN puts the magnetic metals Cr, Fe and Co too low in energy beside many of their compounds, so one that has been made can seem unstable, most of all where that element is among its competing phases.", "r²SCAN can give a metal moments that are too large, or that the real one lacks, and can choose the wrong order."], "values": {"is_altermagnet": false, "largest_spin_moment_within_a_sphere_μB": 3.22}, "structure": {"cell": {"a": 4.674, "b": 5.125, "c": 6.962, "alpha": 109.19, "beta": 89.93, "gamma": 117.13}, "sites": [["Fe", "2i", 0.0673, 0.2962, 0.0525], ["Rh", "2i", 0.3284, 0.498, 0.7573], ["Ir", "2i", 0.1356, 0.1038, 0.3475], ["Ir", "2i", 0.2678, 0.7045, 0.454], ["Ir", "2i", 0.4737, 0.1042, 0.8544]], "relaxed_in": "r²SCAN", "starting_structure": "a calculated one from the Alexandria database"}, "ground_state": {"method": "r²SCAN", "program": "dft", "energy_above_hull_meV_per_atom": 63, "magnetic_order": "antiferromagnetic"}, "notes_on_the_results": {"notes": ["In the calculated order, spins are parallel out to 2.64 Å, and opposed in all of the Fe–Fe pairs at 2.74 Å and in all at 3.81 Å. The real crystal's pattern can be another.", "It isn't an altermagnet, since a translation takes one spin's atoms to the other's, which makes the two spins' bands the same at every k-point. None of the orders that were searched is one."]}}